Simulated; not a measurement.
{"material": "amorphous SiO₂/largely crystalline HfO₂ with an oxide layer of 75% In and 25% Ta", "family": "dipole layers between amorphous silica and largely crystalline hafnia", "design": {"dopant": "Ta", "codopant": "In", "share": 75}, "added_cations_1e14_per_cm2": {"In": 5.44, "Ta": 1.81}, "method": "Learned potentials made this structure. NEP89 quenched the two films, and PET-MAD relaxed them, and then, with every mass set to 25 u, melted the middle of the stack at 5000 K, held it at 3200 K for 4.5 ps, cooled it to 1400 K in 9 ps and then to 100 K, and relaxed it. r²SCAN at 500 eV (PAW, Γ point, dipole correction) then relaxed it for up to 12 steps, towards 0.12 eV/Å. Atoms tagged 0 stayed where the potentials put them, and those tagged 2 moved as one body. The undoped stacks' and crystalline oxides' values were calculated beforehand in the DFT code, with the same PAW files. A threshold shift is the vacuum step of a blank, which is the same stack with a layer of HfO₂, less this stack's.", "check_against_measurements": "This method missed its check: for six elements, differences between mean shifts were 0.32 V off, where 0.25 was allowed and predicting no change gives 0.44. That supports a large change's direction, and not its size. The other quantities are unchecked. No measured shift was compared for In.", "limits": "There is no silicon channel, gate metal or fixed charge, and the layer was put at the interface by hand. The potentials have no explicit long-range electrostatics. PET-MAD's energies favour large dipoles more than r²SCAN's do, so it probably exaggerates differences between layers. The slab's free faces can set its gap. The melt's height is fixed by an assumed volume for each oxide, which the added thickness mostly repeats.", "note": "This is one small glass. Its step scatters from glass to glass by 0.6 to 1.2 V, depending on the layer, so only the mean of many is a prediction. A state's shares are as the DFT code divides it among the atoms, and another division would give other shares.", "zero_of_the_shifts": "The blank only adds HfO₂ to HfO₂, which should shift nothing, yet its vacuum step lies 0.26 ± 0.05 V from that of the stack with no layer, for an unknown cause. So the zero of these shifts is unsure by about that much, and those from the blank were mostly more negative than the measured ones. This layer's mean shift is negative from the blank and positive from the stack with no layer, so the calculation doesn't show which way it moves a threshold.", "threshold_shift_of_all_cells_V": {"mean": -0.159, "standard_error": 0.066, "cells": 127, "mean_from_the_stack_with_no_layer": 0.106}, "r2SCAN": {"vacuum_step_hafnia_less_silica_eV": 0.706, "slab_gap_eV": 1.265, "highest_filled_state_shares": {"Si": 0.0, "O": 0.96, "Hf": 0.04, "In": 0.0, "Ta": 0.0}, "lowest_empty_state_shares": {"Si": 0.02, "O": 0.52, "Hf": 0.02, "In": 0.43, "Ta": 0.0}, "threshold_shift_V": -2.501, "largest_force_left_eV_per_angstrom": 0.058, "dopants": {"In": {"effective_coordination_number": 4.82, "oxygen_bond_angstrom": 2.119, "share_of_its_oxygens_on_Si": 0.24, "share_of_its_oxygens_on_Hf": 0.76}, "Ta": {"effective_coordination_number": 5.04, "oxygen_bond_angstrom": 1.941, "share_of_its_oxygens_on_Si": 0.0, "share_of_its_oxygens_on_Hf": 0.91}}, "Si_O_Si_bridges": 45, "oxygens_on_one_Si": 6, "O_O_bonds": 0}, "structure_from_the_learned_potentials": {"cell_angstrom": [10.5, 10.5, 29.0], "elements": "Si O O Si O O Si O O O O O O O O O O O Si Si O Si O O O O Si Si O O Si O O Si Si O Si O Si Si O O O O Si Si O O O O O O O Si Si O O O Si Si Si O O Si O O O Si O O O Si O O O O Hf O O O O Hf O O O O Hf O O O O O O Hf O Hf O O Hf O O O O Hf Hf Hf Hf Hf O Hf Hf Hf Hf O Hf Hf Hf O Hf O O O O Hf O Hf O O O O O O O O O O Hf O O Hf O Hf O O In Ta O In O Ta O O In O In O O O In O O In O O O O", "tags": "0010011010001101100100001001101110110010011110000110110111001001011101011112112111121122221212222122122211212111212211221112211122121222112221121111111111111111111111", "positions_angstrom": [[9.808, 4.388, 6.083], [6.827, 3.411, 7.877], [9.708, 6.55, 12.056], [0.954, 9.727, 6.53], [6.502, 7.398, 5.534], [5.016, 6.826, 9.905], [2.959, 4.471, 9.208], [2.878, 5.903, 8.439], [8.663, 7.529, 9.842], [0.759, 0.532, 5.545], [5.803, 4.938, 6.086], [9.678, 7.114, 7.538], [4.798, 5.649, 12.2], [4.286, 1.026, 11.655], [9.866, 4.404, 7.698], [3.056, 8.331, 9.371], [9.415, 1.561, 12.006], [4.779, 7.23, 7.371], [6.358, 0.833, 6.518], [8.585, 0.296, 11.247], [8.28, 4.0, 5.689], [10.03, 7.358, 5.975], [0.396, 3.266, 5.59], [7.738, 0.859, 7.417], [6.278, 4.595, 10.173], [0.888, 8.255, 5.849], [6.811, 3.658, 6.28], [10.03, 6.996, 10.545], [2.433, 9.741, 11.53], [4.859, 0.7, 7.234], [0.129, 4.267, 9.095], [2.647, 7.162, 11.832], [2.156, 2.243, 16.648], [3.263, 0.778, 7.669], [5.838, 3.44, 9.149], [2.856, 4.682, 10.842], [3.914, 7.117, 8.714], [10.159, 9.804, 7.552], [5.833, 1.612, 11.523], [6.037, 6.415, 6.73], [4.265, 3.652, 8.696], [0.465, 3.313, 12.892], [5.942, 2.062, 9.958], [1.619, 3.72, 8.788], [3.19, 5.625, 12.14], [0.844, 1.93, 6.395], [7.196, 6.24, 7.888], [6.655, 10.052, 5.537], [10.175, 5.834, 5.408], [1.604, 1.652, 11.236], [0.149, 5.724, 9.78], [2.39, 1.992, 6.958], [0.645, 8.164, 10.472], [2.908, 0.752, 10.881], [7.415, 8.677, 5.932], [9.128, 9.482, 11.974], [10.113, 3.25, 10.256], [3.138, 0.789, 9.296], [9.21, 0.554, 8.064], [8.287, 7.394, 8.306], [0.227, 2.47, 11.528], [6.299, 2.237, 5.674], [8.869, 8.301, 5.287], [2.211, 8.284, 10.749], [10.222, 1.77, 7.595], [7.121, 6.5, 11.705], [6.133, 2.715, 12.611], [5.827, 5.904, 10.977], [7.6, 8.695, 7.574], [8.997, 0.41, 9.676], [2.43, 9.941, 7.198], [8.306, 6.045, 12.732], [6.261, 10.482, 19.991], [4.577, 3.034, 16.498], [7.346, 0.496, 17.56], [6.268, 9.017, 23.702], [1.791, 3.304, 14.531], [10.377, 3.036, 15.57], [2.769, 9.02, 23.704], [6.292, 5.531, 19.888], [1.515, 1.054, 14.568], [10.237, 3.757, 17.53], [8.25, 4.538, 13.176], [4.514, 6.614, 21.699], [7.432, 6.31, 17.07], [4.32, 8.198, 18.868], [4.512, 2.617, 23.275], [9.766, 6.578, 23.66], [1.016, 9.339, 21.89], [2.766, 3.765, 23.713], [2.174, 4.612, 16.012], [6.264, 1.324, 23.646], [9.106, 0.608, 14.926], [2.766, 10.454, 22.17], [1.008, 1.369, 21.69], [6.268, 10.455, 22.173], [4.512, 1.364, 21.69], [8.495, 4.073, 18.182], [9.767, 10.458, 22.176], [9.768, 9.022, 23.708], [10.338, 6.063, 17.628], [4.517, 9.337, 21.884], [8.016, 1.368, 21.694], [4.518, 7.871, 23.28], [3.591, 5.993, 15.647], [8.026, 9.846, 19.138], [1.014, 2.616, 23.28], [8.055, 5.911, 18.967], [6.261, 3.765, 23.703], [3.644, 1.112, 15.7], [0.935, 10.047, 19.084], [0.273, 0.813, 16.311], [8.019, 7.871, 23.281], [4.883, 7.598, 16.022], [6.264, 5.205, 22.179], [2.765, 5.206, 22.186], [6.668, 6.986, 15.52], [4.357, 0.35, 17.524], [1.017, 7.873, 23.285], [9.764, 1.326, 23.651], [5.568, 0.89, 15.052], [2.718, 0.022, 19.951], [1.436, 4.194, 18.558], [9.766, 5.208, 22.187], [8.019, 6.617, 21.698], [0.971, 6.111, 19.471], [9.724, 10.337, 20.042], [3.991, 5.444, 17.661], [8.017, 4.091, 21.893], [8.02, 9.34, 21.888], [2.827, 5.608, 20.094], [2.766, 6.578, 23.656], [3.946, 2.699, 19.144], [2.762, 1.323, 23.641], [1.015, 4.092, 21.898], [6.269, 6.575, 23.651], [4.538, 6.435, 19.538], [10.428, 1.761, 17.984], [4.512, 4.088, 21.888], [8.014, 2.619, 23.28], [9.764, 3.768, 23.712], [4.485, 0.81, 19.478], [3.538, 9.725, 14.941], [1.012, 6.619, 21.702], [5.628, 3.321, 14.526], [7.25, 0.58, 15.751], [3.591, 2.589, 14.19], [1.894, 9.604, 13.829], [5.486, 5.392, 14.908], [3.21, 3.617, 17.698], [0.279, 8.732, 14.726], [8.012, 7.962, 19.04], [0.34, 7.896, 16.785], [2.676, 5.198, 13.612], [3.609, 8.883, 17.061], [7.457, 2.538, 15.282], [7.296, 9.152, 15.287], [8.15, 7.027, 14.03], [8.908, 9.04, 13.929], [1.76, 10.131, 17.15], [1.112, 8.083, 18.969], [8.996, 2.82, 13.952], [9.828, 9.674, 17.442], [7.003, 0.45, 11.585], [2.294, 7.419, 16.184], [9.747, 5.447, 20.096]]}, "structure_after_r2SCAN": {"cell_angstrom": [10.5, 10.5, 29.0], "elements": "Si O O Si O O Si O O O O O O O O O O O Si Si O Si O O O O Si Si O O Si O O Si Si O Si O Si Si O O O O Si Si O O O O O O O Si Si O O O Si Si Si O O Si O O O Si O O O Si O O O O Hf O O O O Hf O O O O Hf O O O O O O Hf O Hf O O Hf O O O O Hf Hf Hf Hf Hf O Hf Hf Hf Hf O Hf Hf Hf O Hf O O O O Hf O Hf O O O O O O O O O O Hf O O Hf O Hf O O In Ta O In O Ta O O In O In O O O In O O In O O O O", "tags": "0010011010001101100100001001101110110010011110000110110111001001011101011112112111121122221212222122122211212111212211221112211122121222112221121111111111111111111111", "positions_angstrom": [[9.808, 4.388, 6.083], [6.827, 3.411, 7.877], [9.686, 6.577, 12.05], [0.954, 9.727, 6.53], [6.502, 7.398, 5.534], [5.017, 6.838, 9.892], [2.949, 4.463, 9.19], [2.878, 5.903, 8.439], [8.658, 7.52, 9.834], [0.759, 0.532, 5.545], [5.803, 4.938, 6.086], [9.678, 7.114, 7.538], [4.77, 5.629, 12.154], [4.256, 1.028, 11.616], [9.866, 4.404, 7.698], [3.059, 8.351, 9.318], [9.365, 1.547, 11.951], [4.779, 7.23, 7.371], [6.358, 0.833, 6.518], [8.547, 0.275, 11.216], [8.28, 4.0, 5.689], [10.03, 7.358, 5.975], [0.396, 3.266, 5.59], [7.738, 0.859, 7.417], [6.289, 4.61, 10.156], [0.888, 8.255, 5.849], [6.811, 3.658, 6.28], [10.026, 6.996, 10.543], [2.392, 9.755, 11.459], [4.859, 0.7, 7.234], [0.123, 4.26, 9.092], [2.654, 7.165, 11.734], [1.992, 2.275, 16.48], [3.263, 0.778, 7.669], [5.838, 3.443, 9.154], [2.834, 4.653, 10.81], [3.914, 7.117, 8.714], [10.159, 9.804, 7.552], [5.804, 1.592, 11.501], [6.037, 6.415, 6.73], [4.265, 3.652, 8.696], [0.378, 3.374, 12.779], [5.941, 2.058, 9.938], [1.609, 3.721, 8.757], [3.161, 5.633, 12.078], [0.844, 1.93, 6.395], [7.196, 6.24, 7.888], [6.655, 10.052, 5.537], [10.175, 5.834, 5.408], [1.553, 1.656, 11.178], [0.138, 5.705, 9.797], [2.39, 1.992, 6.958], [0.637, 8.158, 10.407], [2.868, 0.76, 10.865], [7.415, 8.677, 5.932], [9.093, 9.453, 11.912], [10.06, 3.206, 10.178], [3.127, 0.808, 9.28], [9.21, 0.554, 8.064], [8.287, 7.394, 8.306], [0.172, 2.462, 11.476], [6.299, 2.237, 5.674], [8.869, 8.301, 5.287], [2.201, 8.308, 10.69], [10.222, 1.77, 7.595], [7.091, 6.563, 11.678], [6.116, 2.695, 12.583], [5.821, 5.914, 10.965], [7.6, 8.695, 7.574], [8.976, 0.394, 9.653], [2.43, 9.941, 7.198], [8.273, 6.061, 12.7], [6.135, 10.446, 19.802], [4.41, 3.023, 16.365], [7.19, 0.502, 17.422], [6.163, 8.959, 23.496], [1.65, 3.324, 14.438], [10.204, 3.087, 15.431], [2.665, 8.961, 23.498], [6.155, 5.486, 19.73], [1.315, 1.056, 14.436], [10.011, 3.807, 17.385], [8.196, 4.529, 13.016], [4.41, 6.556, 21.493], [7.175, 6.408, 17.037], [4.251, 8.168, 18.676], [4.408, 2.558, 23.07], [9.661, 6.52, 23.454], [0.911, 9.28, 21.684], [2.661, 3.707, 23.507], [2.031, 4.648, 15.884], [6.159, 1.265, 23.44], [8.932, 0.621, 14.783], [2.662, 10.396, 21.964], [0.904, 1.31, 21.484], [6.163, 10.396, 21.967], [4.407, 1.305, 21.484], [8.257, 4.135, 17.972], [9.663, 10.4, 21.97], [9.663, 8.963, 23.502], [10.174, 6.066, 17.471], [4.412, 9.278, 21.678], [7.912, 1.309, 21.488], [4.413, 7.812, 23.074], [3.447, 6.022, 15.501], [7.924, 9.861, 18.991], [0.909, 2.558, 23.074], [7.923, 5.936, 18.89], [6.156, 3.707, 23.497], [3.488, 1.12, 15.58], [0.859, 10.024, 18.956], [0.103, 0.855, 16.215], [7.914, 7.812, 23.075], [4.706, 7.646, 15.787], [6.16, 5.147, 21.973], [2.66, 5.147, 21.98], [6.51, 7.002, 15.427], [4.245, 0.351, 17.358], [0.912, 7.814, 23.079], [9.66, 1.268, 23.445], [5.41, 0.918, 14.886], [2.649, -0.028, 19.76], [1.272, 4.188, 18.382], [9.662, 5.15, 21.981], [7.915, 6.558, 21.492], [0.863, 6.096, 19.312], [9.64, 10.325, 19.856], [3.864, 5.443, 17.494], [7.912, 4.032, 21.687], [7.916, 9.281, 21.682], [2.719, 5.562, 19.883], [2.662, 6.519, 23.45], [3.778, 2.699, 18.989], [2.657, 1.265, 23.435], [0.911, 4.034, 21.692], [6.165, 6.516, 23.445], [4.429, 6.413, 19.36], [10.22, 1.823, 17.841], [4.407, 4.029, 21.682], [7.91, 2.561, 23.074], [9.659, 3.709, 23.506], [4.385, 0.826, 19.324], [3.418, 9.758, 14.767], [0.908, 6.561, 21.496], [5.467, 3.32, 14.475], [7.074, 0.6, 15.624], [3.427, 2.596, 14.041], [1.706, 9.584, 13.813], [5.36, 5.394, 14.818], [3.03, 3.647, 17.575], [0.105, 8.647, 14.593], [7.982, 7.982, 18.912], [0.177, 7.889, 16.651], [2.588, 5.245, 13.521], [3.474, 8.896, 16.926], [7.316, 2.553, 15.208], [7.111, 9.166, 15.143], [8.094, 6.986, 14.024], [8.748, 9.043, 13.861], [1.638, 10.195, 17.005], [1.029, 8.064, 18.778], [8.831, 2.799, 13.848], [9.699, 9.696, 17.272], [6.964, 0.418, 11.553], [2.145, 7.46, 16.036], [9.652, 5.361, 19.888]]}, "run_times": ["melt and quench of 2 cells with the learned potential PET-MAD, 64 runs (166 atoms): 2,047 to 6,101 s each on 4 vCPUs (AMD EPYC, Intel Xeon).", "r²SCAN relaxation, 128 runs (166 atoms): 127 to 1,337 s each on 16 vCPUs (AMD EPYC, Intel Xeon).", "HSE06 single point, 4 runs (166 atoms): 655 to 1,292 s each on 16 vCPUs (AMD EPYC, Intel Xeon)."]}